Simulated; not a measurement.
{"material": "amorphous SiO₂/largely crystalline HfO₂ with an oxide layer of 75% P and 25% Ge", "family": "dipole layers between amorphous silica and largely crystalline hafnia", "design": {"dopant": "P", "codopant": "Ge", "share": 25}, "added_cations_1e14_per_cm2": {"Ge": 1.81, "P": 5.44}, "method": "Learned potentials made this structure. NEP89 quenched the two films, and PET-MAD relaxed them, and then, with every mass set to 25 u, melted the middle of the stack at 5000 K, held it at 3200 K for 4.5 ps, cooled it to 1400 K in 9 ps and then to 100 K, and relaxed it. r²SCAN at 500 eV (PAW, Γ point, dipole correction) then relaxed it for up to 12 steps, towards 0.12 eV/Å. Atoms tagged 0 stayed where the potentials put them, and those tagged 2 moved as one body. The undoped stacks' and crystalline oxides' values were calculated beforehand in the DFT code, with the same PAW files. A threshold shift is the vacuum step of a blank, which is the same stack with a layer of HfO₂, less this stack's. In trials with P alone, no chain of bonds joined the silica to the hafnia in 3 of 16 cells. The shift of such a cell is that of two separate faces with the oxide between them, and not of a bonded gate stack.", "check_against_measurements": "This method missed its check: for six elements, differences between mean shifts were 0.32 V off, where 0.25 was allowed and predicting no change gives 0.44. That supports a large change's direction, and not its size. The other quantities are unchecked. No measured shift was compared for Ge. No measured shift was compared for P.", "limits": "There is no silicon channel, gate metal or fixed charge, and the layer was put at the interface by hand. The potentials have no explicit long-range electrostatics. PET-MAD's energies favour large dipoles more than r²SCAN's do, so it probably exaggerates differences between layers. The slab's free faces can set its gap. The melt's height is fixed by an assumed volume for each oxide, which the added thickness mostly repeats.", "note": "This is one small glass. Its step scatters from glass to glass by 0.6 to 1.2 V, depending on the layer, so only the mean of many is a prediction. A state's shares are as the DFT code divides it among the atoms, and another division would give other shares.", "zero_of_the_shifts": "The blank only adds HfO₂ to HfO₂, which should shift nothing, yet its vacuum step lies 0.26 ± 0.05 V from that of the stack with no layer, for an unknown cause. So the zero of these shifts is unsure by about that much, and those from the blank were mostly more negative than the measured ones. This layer's mean shift is negative from the blank and positive from the stack with no layer, so the calculation doesn't show which way it moves a threshold.", "threshold_shift_of_all_cells_V": {"mean": -0.185, "standard_error": 0.107, "cells": 119, "mean_from_the_stack_with_no_layer": 0.08}, "r2SCAN": {"vacuum_step_hafnia_less_silica_eV": -1.126, "slab_gap_eV": 3.67, "highest_filled_state_shares": {"O": 0.96, "Si": 0.0, "Hf": 0.04, "P": 0.0, "Ge": 0.0}, "lowest_empty_state_shares": {"O": 0.56, "Si": 0.03, "Hf": 0.11, "P": 0.03, "Ge": 0.27}, "threshold_shift_V": 0.158, "largest_force_left_eV_per_angstrom": 5.737, "dopants": {"Ge": {"effective_coordination_number": 3.89, "oxygen_bond_angstrom": 1.761, "share_of_its_oxygens_on_Si": 0.25, "share_of_its_oxygens_on_Hf": 0.38}, "P": {"effective_coordination_number": 3.89, "oxygen_bond_angstrom": 1.539, "share_of_its_oxygens_on_Si": 0.09, "share_of_its_oxygens_on_Hf": 0.61}}, "Si_O_Si_bridges": 46, "oxygens_on_one_Si": 4, "O_O_bonds": 0}, "structure_from_the_learned_potentials": {"cell_angstrom": [10.5, 10.5, 30.0], "elements": "O O O Si O O Si O O Si Si Si O O Si Si O Si O Si O Si Si Si O O Si O Si O O O Si Si O O Si O O Si O O Si O O O O O O O O O O Si O Si Si O O Si O O O O O O O O Si O O O O Hf Hf O O O O O O O O Hf Hf O O Hf O O O Hf O O O O Hf Hf O O O O Hf O Hf O O O Hf O Hf Hf O O O O O Hf Hf Hf O O O Hf Hf O O Hf O Hf O O O Hf O Hf O O O O Hf O Hf O O O P O O O O O O P O O O O Ge O O Ge P P P O O O P O O", "tags": "011011110011110001000010000011011101011110111101000011001110011110001010212112212221211212111111112222111222212212111221122122111222221121122211111111111111111111111111111", "positions_angstrom": [[9.99, 1.163, 5.291], [7.448, 1.031, 11.066], [2.314, 7.086, 14.264], [6.334, 0.602, 7.08], [10.283, 8.214, 9.223], [5.082, 6.241, 14.476], [7.904, 4.368, 11.808], [0.699, 9.452, 11.215], [8.33, 4.993, 7.783], [7.31, 4.896, 9.047], [0.096, 1.317, 9.094], [4.769, 8.477, 9.947], [8.596, 10.074, 15.642], [10.415, 2.504, 10.173], [10.016, 8.405, 7.671], [2.273, 7.023, 6.901], [2.165, 5.665, 6.003], [7.234, 7.154, 10.975], [5.89, 4.426, 8.367], [10.462, 2.546, 6.08], [2.137, 4.033, 8.072], [7.879, 7.685, 5.857], [2.947, 4.24, 11.839], [8.198, 4.75, 6.166], [9.816, 9.944, 7.17], [5.176, 10.099, 6.528], [4.969, 8.501, 6.75], [7.59, 0.715, 6.062], [6.926, 1.579, 12.527], [7.444, 6.418, 9.548], [8.616, 7.689, 7.295], [3.969, 3.05, 11.646], [0.206, 3.888, 10.937], [9.76, 9.208, 10.395], [2.608, 6.528, 8.426], [7.58, 3.908, 10.266], [9.007, 10.452, 5.845], [1.455, 3.668, 11.908], [3.104, 5.138, 10.486], [6.404, 0.501, 9.932], [2.999, 0.572, 11.397], [3.49, 7.952, 6.306], [3.521, 5.908, 14.468], [7.447, 5.922, 12.065], [8.39, 8.415, 10.961], [5.356, 1.185, 12.585], [8.546, 9.016, 5.094], [9.508, 4.341, 11.903], [6.987, 0.029, 8.446], [0.841, 7.789, 6.95], [8.214, 6.169, 5.323], [1.482, 3.083, 5.719], [3.168, 8.843, 10.157], [4.301, 1.526, 11.384], [6.249, 7.796, 6.012], [5.566, 3.624, 6.968], [2.104, 5.206, 9.219], [5.581, 7.39, 10.887], [9.516, 0.173, 9.659], [2.477, 4.132, 6.487], [10.492, 2.224, 7.662], [7.246, 3.169, 12.689], [5.144, 1.55, 9.957], [1.524, 0.485, 9.25], [3.259, 4.972, 13.202], [5.664, 2.043, 7.281], [4.088, 3.887, 6.34], [4.992, 8.235, 8.339], [2.084, 10.054, 10.52], [6.736, 4.058, 5.92], [0.602, 5.069, 9.856], [9.41, 3.754, 5.736], [3.519, 0.468, 22.893], [8.802, 0.512, 20.828], [2.107, 5.724, 23.377], [0.254, 8.368, 14.964], [4.946, 7.23, 19.511], [8.728, 2.226, 24.857], [8.729, 9.222, 24.858], [2.3, 9.317, 21.236], [0.992, 0.475, 23.092], [6.243, 3.976, 23.093], [0.67, 9.226, 24.904], [3.542, 6.795, 17.612], [10.023, 0.474, 24.484], [3.123, 5.33, 15.944], [10.249, 9.166, 17.719], [2.108, 9.224, 23.378], [7.827, 9.147, 21.185], [8.728, 5.726, 24.86], [4.888, 9.428, 20.778], [6.822, 2.108, 19.285], [7.328, 1.985, 21.232], [9.034, 5.209, 19.754], [4.663, 4.478, 19.992], [6.164, 9.876, 15.193], [6.176, 5.595, 19.448], [3.52, 1.608, 17.633], [8.771, 7.469, 22.9], [3.478, 9.222, 24.851], [8.771, 0.47, 22.901], [0.669, 2.225, 24.905], [3.447, 7.636, 20.804], [2.606, 8.001, 19.034], [1.491, 4.197, 16.812], [6.244, 0.477, 23.092], [3.518, 3.972, 22.894], [0.99, 3.974, 23.089], [4.771, 7.474, 24.479], [7.096, 5.869, 21.271], [7.359, 9.226, 23.385], [2.106, 2.226, 23.377], [10.464, 7.882, 20.253], [5.917, 2.225, 24.906], [7.528, 7.404, 19.174], [6.716, 4.196, 15.73], [0.08, 0.263, 20.229], [4.77, 0.474, 24.478], [10.023, 3.974, 24.483], [0.979, 9.264, 19.274], [2.628, 2.255, 21.182], [0.993, 7.474, 23.091], [6.244, 7.476, 23.094], [2.655, 4.11, 20.146], [4.771, 3.974, 24.478], [5.918, 5.724, 24.906], [2.396, 5.394, 18.405], [6.42, 9.023, 19.542], [4.498, 8.19, 16.138], [7.358, 2.226, 23.384], [3.476, 2.223, 24.848], [3.478, 5.726, 24.849], [0.671, 5.723, 24.904], [10.023, 7.474, 24.483], [2.6, 0.23, 18.91], [8.784, 7.044, 20.696], [3.52, 7.47, 22.893], [7.569, 0.242, 19.229], [5.458, 6.027, 17.399], [8.768, 3.973, 22.901], [7.358, 5.725, 23.386], [5.918, 9.227, 24.905], [3.51, 0.52, 20.691], [2.459, 5.89, 21.207], [10.284, 4.144, 17.896], [8.976, 2.674, 19.462], [1.163, 1.818, 15.143], [0.306, 3.06, 15.443], [4.155, 0.171, 16.316], [4.789, 3.112, 16.986], [5.907, 9.496, 17.667], [6.957, 1.953, 17.112], [7.768, 8.707, 13.625], [1.249, 7.23, 15.417], [1.97, 7.779, 16.636], [0.558, 3.88, 20.279], [5.649, 9.712, 10.482], [0.702, 0.63, 16.145], [10.247, 9.661, 16.094], [0.551, 5.92, 15.714], [7.632, 0.778, 13.762], [6.414, 6.217, 15.753], [9.855, 3.956, 19.359], [5.141, 9.524, 16.348], [6.3, 3.317, 16.879], [2.307, 2.989, 18.367], [6.779, 3.975, 18.293], [4.87, 1.484, 19.345], [7.582, 9.875, 14.479], [1.31, 1.307, 13.78], [2.469, 2.32, 15.92]]}, "structure_after_r2SCAN": {"cell_angstrom": [10.5, 10.5, 30.0], "elements": "O O O Si O O Si O O Si Si Si O O Si Si O Si O Si O Si Si Si O O Si O Si O O O Si Si O O Si O O Si O O Si O O O O O O O O O O Si O Si Si O O Si O O O O O O O O Si O O O O Hf Hf O O O O O O O O Hf Hf O O Hf O O O Hf O O O O Hf Hf O O O O Hf O Hf O O O Hf O Hf Hf O O O O O Hf Hf Hf O O O Hf Hf O O Hf O Hf O O O Hf O Hf O O O O Hf O Hf O O O P O O O O O O P O O O O Ge O O Ge P P P O O O P O O", "tags": "011011110011110001000010000011011101011110111101000011001110011110001010212112212221211212111111112222111222212212111221122122111222221121122211111111111111111111111111111", "positions_angstrom": [[9.99, 1.163, 5.291], [7.497, 1.124, 10.972], [2.72, 7.678, 14.256], [6.334, 0.602, 7.08], [10.273, 8.252, 9.232], [5.432, 6.854, 14.098], [7.957, 4.421, 11.798], [0.75, 9.512, 11.219], [8.33, 4.993, 7.783], [7.31, 4.896, 9.047], [0.182, 1.376, 9.108], [4.805, 8.529, 9.938], [9.083, 10.681, 15.666], [10.623, 2.563, 10.214], [10.016, 8.405, 7.671], [2.273, 7.023, 6.901], [2.165, 5.665, 6.003], [7.28, 7.201, 10.948], [5.89, 4.426, 8.367], [10.462, 2.546, 6.08], [2.137, 4.033, 8.072], [7.879, 7.685, 5.857], [3.059, 4.356, 11.843], [8.198, 4.75, 6.166], [9.816, 9.944, 7.17], [5.176, 10.099, 6.528], [4.969, 8.501, 6.75], [7.59, 0.715, 6.062], [7.059, 1.631, 12.464], [7.445, 6.428, 9.541], [8.616, 7.689, 7.295], [4.034, 3.104, 11.956], [0.307, 3.972, 10.977], [9.804, 9.273, 10.394], [2.608, 6.528, 8.426], [7.615, 3.934, 10.274], [9.007, 10.452, 5.845], [1.536, 3.905, 12.006], [3.258, 5.004, 10.366], [6.387, 0.588, 9.907], [3.062, 0.631, 11.443], [3.49, 7.952, 6.306], [3.821, 6.448, 14.14], [7.512, 5.977, 12.048], [8.422, 8.48, 10.998], [5.507, 1.186, 12.632], [8.546, 9.016, 5.094], [9.554, 4.349, 11.902], [6.987, 0.029, 8.446], [0.841, 7.789, 6.95], [8.214, 6.169, 5.323], [1.482, 3.083, 5.719], [3.205, 8.885, 10.18], [4.364, 1.597, 11.516], [6.249, 7.796, 6.012], [5.566, 3.624, 6.968], [2.154, 5.199, 9.2], [5.632, 7.468, 10.899], [9.591, 0.248, 9.674], [2.477, 4.132, 6.487], [10.492, 2.224, 7.662], [7.285, 3.235, 12.692], [5.156, 1.68, 10.053], [1.607, 0.535, 9.256], [3.419, 5.444, 12.985], [5.664, 2.043, 7.281], [4.088, 3.887, 6.34], [4.992, 8.235, 8.339], [2.151, 10.117, 10.534], [6.736, 4.058, 5.92], [0.681, 5.144, 9.895], [9.41, 3.754, 5.736], [4.053, 1.296, 23.074], [9.333, 1.367, 21.024], [2.64, 6.552, 23.559], [0.744, 8.991, 15.111], [5.444, 7.924, 19.622], [9.261, 3.054, 25.038], [9.263, 10.05, 25.039], [2.841, 10.129, 21.413], [1.525, 1.303, 23.273], [6.776, 4.804, 23.274], [1.203, 10.053, 25.085], [4.082, 7.805, 17.852], [10.557, 1.302, 24.666], [4.001, 5.786, 15.704], [10.908, 10.006, 17.794], [2.641, 10.052, 23.559], [8.4, 9.981, 21.336], [9.262, 6.554, 25.041], [5.448, 10.161, 20.953], [7.353, 2.986, 19.531], [7.805, 2.811, 21.415], [9.679, 6.067, 19.839], [5.384, 5.125, 20.11], [6.65, 10.722, 15.426], [6.794, 6.393, 19.592], [4.105, 2.282, 17.902], [9.304, 8.297, 23.081], [4.011, 10.05, 25.032], [9.305, 1.298, 23.082], [1.202, 3.053, 25.086], [4.026, 8.462, 21.004], [3.143, 8.875, 19.22], [2.095, 4.854, 17.026], [6.777, 1.305, 23.273], [4.052, 4.8, 23.075], [1.524, 4.802, 23.271], [5.304, 8.302, 24.66], [7.66, 6.651, 21.398], [7.893, 10.054, 23.566], [2.639, 3.054, 23.558], [10.992, 8.716, 20.385], [6.45, 3.053, 25.087], [8.062, 8.238, 19.361], [7.049, 4.928, 15.755], [0.586, 1.098, 20.398], [5.304, 1.302, 24.659], [10.557, 4.802, 24.665], [1.494, 10.131, 19.459], [3.224, 3.057, 21.351], [1.526, 8.302, 23.272], [6.778, 8.304, 23.275], [3.34, 4.864, 20.386], [5.304, 4.802, 24.66], [6.451, 6.552, 25.088], [3.085, 6.218, 18.313], [6.998, 9.882, 19.709], [5.095, 8.841, 16.103], [7.891, 3.054, 23.565], [4.01, 3.051, 25.029], [4.011, 6.554, 25.03], [1.204, 6.551, 25.085], [10.557, 8.302, 24.664], [3.131, 1.043, 19.164], [9.34, 7.883, 20.894], [4.053, 8.298, 23.074], [8.084, 1.121, 19.408], [5.925, 6.798, 17.419], [9.302, 4.801, 23.082], [7.892, 6.553, 23.567], [6.451, 10.055, 25.086], [4.087, 1.295, 20.943], [3.098, 6.696, 21.307], [10.902, 4.764, 18.065], [9.531, 3.53, 19.764], [1.825, 2.56, 15.217], [1.096, 3.914, 15.337], [4.557, 0.781, 16.545], [5.481, 3.707, 17.166], [6.331, 10.139, 17.844], [7.798, 2.739, 17.155], [7.94, 8.869, 14.219], [1.809, 7.929, 15.538], [2.645, 8.588, 16.615], [1.214, 4.735, 20.411], [5.637, 9.799, 10.457], [0.952, 1.462, 16.012], [10.73, 10.388, 16.148], [1.298, 6.582, 15.983], [8.02, 0.855, 13.54], [5.656, 6.149, 15.749], [10.463, 4.761, 19.558], [5.614, 10.204, 16.489], [6.977, 3.967, 17.013], [3.048, 3.812, 18.61], [7.416, 4.792, 18.319], [5.473, 2.175, 19.559], [7.96, 10.249, 14.649], [2.385, 2.038, 13.952], [2.953, 2.935, 16.322]]}, "run_times": ["melt and quench of 2 cells with the learned potential PET-MAD, 64 runs (171 atoms): 2,592 to 8,457 s each on 4 vCPUs (AMD EPYC, Intel Xeon).", "r²SCAN relaxation, 127 runs (171 atoms): 116 to 1,870 s each on 16 vCPUs (AMD EPYC, Intel Xeon).", "HSE06 single point, 4 runs (171 atoms): 499 to 594 s each on 16 vCPUs (AMD EPYC)."]}